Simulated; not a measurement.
{"formula": "AgScSe2", "space_group": "P-3m1", "property": "point defect", "of": {"defect": "Nd on Ag's site"}, "method": {"name": "r²SCAN supercell at one k-point, searched from several starting structures in PBEsol, corrected for its size, and set against HSE06's band edges, with the 4f electrons of Nd held in the core, as many as Nd³⁺ has", "program": "VASP 6.6.1, with our DFT code for the band edges and the permittivity, and pydefect 0.10.1 for the correction", "known_error": "This sort of defect wasn't checked systematically, but donors' levels deeper than 0.1 eV were 0.4 eV from measured ones on average, and anion vacancies' 0.6 eV; any level at which the 4f shell of Nd gains or loses an electron is missing, and so is any charge that needs one; formation energies were 0.5 eV off for Schottky and Frenkel pairs, nearly all in halides, and a like calculation of neutral oxygen vacancies was 0.8 eV off."}, "notes": ["Charges from +2 to 0 were calculated, in a supercell of 48 atoms whose images lie 10.2 Å apart. There, at one mean-value k-point, away from Γ, VASP relaxed ten defect structures with PBEsol, and then, with r²SCAN, the best at each charge that the defect held. A relaxation stops, often at its first step in the second functional, once it is predicted to gain under 4 meV more in the first or 8 meV in the second, and that gain is counted. One that runs out of steps may have up to 50 meV left. The size correction (after Kumagai and Oba) uses a static permittivity of 16 to 27 by axis.", "Only the nearest neighbours are listed, so longer bonds may be left out.", "The remaining notes are on the crystal's structure and ground state.", "r²SCAN puts Cu's and Ag's filled d levels too high, so such a compound's gap is typically 0.6 to 1.1 eV too narrow, and can close."], "caution": "Some of these results are doubtful; see the notes after them.", "values": {"host_band_gap_eV": 1.52, "stable_charges": [2, 1, 0], "further_charges_may_be_stable": true, "transition_levels": [{"charges": "+2/+1", "above_valence_band_eV": 1.46, "below_conduction_band_eV": 0.06, "kind": "shallow donor"}, {"charges": "+1/0", "above_valence_band_eV": null, "below_conduction_band_eV": null}], "formation_energy_with_fermi_level_at_valence_band_top_eV": {"+2": 0.14, "+1": 1.6, "0": 3.1}, "formation_energy_with_fermi_level_in_mid_gap_eV": 1.66, "growth_for_these_energies": {"favours_the_defect": "most", "chemical_potentials_from_elements_at_0_K_eV": {"Nd": -4.98, "Ag": 0.0}, "in_equilibrium_with": ["elemental Ag", "solid Sc₂Se₃ from the Materials Project", "solid NdScSe₃ (structure by analogy)"]}}, "structure": {"cell": {"a": 3.896, "c": 6.627}, "sites": [["Ag", "1a", 0, 0, 0], ["Sc", "1b", 0, 0, 0.5], ["Se", "2d", "1/3", "2/3", 0.2683]], "relaxed_in": "r²SCAN", "starting_structure": "a calculated one from the Materials Project"}, "ground_state": {"method": "r²SCAN", "program": "our DFT code", "energy_above_hull_meV_per_atom": 0, "magnetic_order": "none"}, "notes_on_the_results": {"notes": ["Aligned by the mean electrostatic potential, HSE06's valence-band top lies 0.27 eV below r²SCAN's, and its conduction-band bottom 0.26 eV above r²SCAN's, whose gap is 0.98 eV with the supercell's settings. Unless it is said below, a deep level stays put while those edges move, so its depth changes by that edge's shift.", "The level (+2/+1) is shallow: no deeper state of its electron was found by a search that began in PBEsol, and a hydrogen-like model with a calculated band mass of 0.6 free-electron masses binds it by roughly 0.062 eV. The level (+1/0) is shallow: no deeper state of its electron was found by a search that began in PBEsol, and a hydrogen-like model with a calculated band mass of 0.6 free-electron masses binds it by roughly 0.016 eV. It isn't clear whether one of its orbitals shifts with a band edge from r²SCAN to HSE06, which leaves its donor level and its acceptor level unsettled.", "At a charge of +2, it has 6 Se at 2.89 Å, where Ag had 6 Se at 2.87 Å and 2 Sc at 3.31 Å (of which 2 Sc are now 3.57 Å away).", "The 4f electrons of Nd are held in the core, so any band edge, level or trapping that they would bring is left out. No run was made at a negative charge, since the search stops where PBEsol shows no level of the defect's own for more electrons, so such a state isn't ruled out.", "These numbers aren't settled, and are only for information. Counted from the valence-band top, the runs put the level (+1/0) at 1.50 eV."]}, "run_times": {"this_property": ["Our DFT code, r²SCAN single point (4 atoms, 144 k-points): 5 s on 4 vCPUs (AMD EPYC).", "Our DFT code, HSE06 single point with band energies (4 atoms, 196 k-points, bands at 3 k-points): 34 s on 16 vCPUs (AMD EPYC).", "Our DFT code, r²SCAN single point with band energies (4 atoms, 243 k-points, bands at 4 k-points): 5 s on 4 vCPUs (AMD EPYC).", "Our DFT code, r²SCAN DFPT Γ-point phonons, permittivity and Born charges with their ground state (4 atoms, 196 k-points, 405-point k-mesh for the density and further k-points of its own for the field's response): 72 s on 4 vCPUs (AMD EPYC).", "pydefect, finite-size charge corrections, 7 runs: 2 to 3 s each on 4 vCPUs (AMD EPYC), summing to 17 s.", "Its runs, timed or not, include those on the perfect crystal, and any on an element, but not those behind its hull of competing phases."]}}